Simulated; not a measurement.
{"material": "A free film of rutile (P4₂/mnm) TiO2 with (110) faces, 4 layers of cations thick, in a 2×1 cell, at its crystal's own lattice, with 1 × (3 O replaced by 2 N) on each face of the cell", "series": ["A free film of rutile (P4₂/mnm) TiO2 with (110) faces, 4 layers of cations thick, in a 2×1 cell, at its crystal's own lattice, with both faces ended alike. What changes is the ending.", "A free film of a compound in the phase rutile (P4₂/mnm) with (110) faces, 4 layers of cations thick, in a 2×1 cell, at its crystal's own lattice, with 1 × (3 O replaced by 2 N) on each face of the cell. What changes is the compound."], "method": "Plane-wave PAW DFT in VASP 6.6.1, with static nuclei and a 600 eV cutoff, on a neutral periodic film of Ti16O26N4 with 14 Å of vacuum and a dipole correction. It was cut from the crystal's r²SCAN+rVV10 structure (indexed on a cell of 4.584, 4.584 and 2.951 Å at 90.0°, 90.0° and 90.0°), with a face of 5.901 × 6.483 Å at 90.0°. Energies are on a 2×1 k-mesh that is shifted off Γ. Levels are on a 2×2 one with Γ, which can miss a band's edge, and so are HSE06's energies, as differences from r²SCAN+rVV10's. One-shot HSE06 is HSE06's energy and levels on r²SCAN+rVV10's orbitals, without self-consistency. There is no vibrational energy, substrate or electrode. The learned potential PET-MAD, with an electrostatic term of ours, relaxed 624 arrangements of a face on 1 cut of the crystal, with the inside held, and then 48 whole films. It also relaxed 4 starts made from the forms that like films take at another thickness or strain, in a smaller cell or in a like compound. With steps from PET-MAD, r²SCAN+rVV10 relaxed 4 structures, and this is the lowest that keeps the phase. The others ended +0.15, +0.23 and +0.37 eV from it. No larger cell was searched, and no other phase unless this film or a like one fell into it. Its cations were cut only as they can be in the face's smallest cell. Every atom was free, with no symmetry. The other functionals' values are single points on that structure and on its crystal's. By our own marks, a film keeps its phase if at most a twentieth of its middle layers' bonds break, as few are new, and as vectors they lie within 0.35 Å of the crystal's on average. A bond that moves by over 1.2 Å counts as broken.", "known_errors": ["We have no measured energy for this sort of ending.", "The crystals' ionisation energies in HSE06, one-shot or self-consistent, against 9 from photoemission on oxides and GaN: 7% off on average (our mark is 10%), and 3 are too large in size; the changes between them are 71% off (mark 50%), and 24 of 27 go the right way. This missed our marks.", "A search with twice the effort, from another seed, found a lower form, by over 0.02 J/m², in 3 of 34 films with an ending or moved ions that keep their phase. The largest gain was 0.09 J/m², or 8% of their mean surface energy.", "The records give the forms so found, but a film with no such start may have missed as much.", "In PBEsol, Quantum ESPRESSO's energies for each area differ from VASP's by 1.1% on average, in 82 of our bare films.", "On average over the 83 of our bare TiO2 films that had both, one-shot HSE06 differs from self-consistent HSE06 by 1.2% in the energy for each area, -0.04 eV (-0.4%) in the ionisation energy and +0.40 eV (+10.1%) in the gap.", "All these functionals put the anatase, brookite and α-PbO₂-type crystals under rutile, but calorimetry has the first two 27 and 7 meV per cation over it (Ranade et al., 2002), so comparisons of TiO2's phases are biased against rutile."], "thickness_at_the_crystal's_density_nm": 1.3, "r²SCAN+rVV10_phase": "Of the 60 bonds that its middle has as cut, it has broken 0, and it has made 0 new. As vectors they lie 0.12 Å from the crystal's. The coordination there is 5.8. So it keeps its phase.", "energies": {"about": "The film's energy over that of its crystal and the gases, for the area of its two faces, so it's their mean. The cell takes up 4 NH3 and gives off 6 H2O, as free molecules at 0 K.", "surface_energy_J_per_m2": {"r²SCAN+rVV10": 2.91, "r²SCAN": 2.646, "PBEsol": 2.374, "LDA": 2.747, "one-shot HSE06": 2.345, "HSE06": 2.367, "spread_as_percent_of_the_main_value": 19}, "the_compound's_usual_phase": "rutile (P4₂/mnm)", "the_film's_energy_over_that_phase's_crystal_and_the_gases_meV_per_cation": {"r²SCAN+rVV10": 868.6, "r²SCAN": 789.7, "PBEsol": 708.7, "LDA": 819.8, "one-shot HSE06": 699.9, "HSE06": 706.5}, "coverage": "2.61 × (3 O replaced by 2 N) per nm²", "energy_of_the_change_from_the_bare_film_eV": {"for": "each (3 O replaced by 2 N)", "r²SCAN+rVV10": 4.958, "r²SCAN": 4.892, "PBEsol": 4.42, "LDA": 4.718, "one-shot HSE06": 4.494, "HSE06": 4.512, "methods_agree_on_the_sign": "yes"}}, "r²SCAN+rVV10_stress": {"about": "The film's stress beyond its crystal's, as the mean of its two faces. It's positive where a face would shrink, and x is along the cell's first axis.", "surface_stress_N_per_m": {"xx": -1.46, "yy": 2.39, "xy": 0.01}}, "levels_eV": {"the_top's_vacuum_over_the_bottom's": {"r²SCAN+rVV10": 0.0, "r²SCAN": 0.0, "PBEsol": 0.0, "LDA": 0.0, "HSE06": 0.0}, "about_the_edges": "Against the vacuum beside each face. The film's own edges are its last filled and first empty levels, wherever in the film they lie. The crystal's edges are those of the bulk, placed by the mean potential at the middle layers' cations, so they leave out surface states and confinement.", "the_film's_own_edges": {"r²SCAN+rVV10": {"top": {"ionisation_energy": 6.62, "electron_affinity": 4.38}, "bottom": {"ionisation_energy": 6.62, "electron_affinity": 4.38}, "gap": 2.24}, "one-shot HSE06": {"top": {"ionisation_energy": 7.18, "electron_affinity": 3.46}, "bottom": {"ionisation_energy": 7.19, "electron_affinity": 3.46}, "gap": 3.72}, "HSE06": {"top": {"ionisation_energy": 7.19, "electron_affinity": 3.87}, "bottom": {"ionisation_energy": 7.19, "electron_affinity": 3.87}, "gap": 3.32}}, "the_crystal's_edges": {"r²SCAN+rVV10": {"top": {"ionisation_energy": 6.56, "electron_affinity": 4.36}, "bottom": {"ionisation_energy": 6.56, "electron_affinity": 4.36}, "gap": 2.2}, "one-shot HSE06": {"top": {"ionisation_energy": 7.23, "electron_affinity": 3.43}, "bottom": {"ionisation_energy": 7.23, "electron_affinity": 3.43}, "gap": 3.81}, "HSE06": {"top": {"ionisation_energy": 7.21, "electron_affinity": 3.84}, "bottom": {"ionisation_energy": 7.21, "electron_affinity": 3.84}, "gap": 3.37}}, "change_in_the_crystal's_ionisation_energy_from_the_bare_film_as_the_faces'_mean": {"r²SCAN+rVV10": -0.91, "one-shot HSE06": -0.92, "HSE06": -1.0, "methods_agree_on_the_sign": "yes"}}, "r²SCAN+rVV10_structure": {"about": "Coordinations are Hoppe's effective ones, with their weighted bond lengths. An anion's charge is Bader's, with its hydrogens'. A face's anions are those down to 1.2 Å under its outer layer of cations.", "space_group_within_0.05_A": "Pmmn", "its_cut_leaves_two_like_faces": true, "the_crystal": {"coordination": 6.0, "bond_A": 1.954, "bader_charge_e": 2.37, "anions": ["8 O on 3 cations at 1.95 Å, -1.19 e"]}, "layers_of_cations_from_the_top": {"coordination": [4.5, 5.8, 5.8, 4.5], "bond_A": [1.905, 1.959, 1.959, 1.905], "bader_charge_e": [2.2, 2.33, 2.33, 2.2]}, "spacings_between_them_A": [3.17, 3.276, 3.17], "their_changes_from_the_crystal's_percent": [-2.2, 1.1, -2.2], "each_face's_anions_and_any_foreign_ones_inside": {"top": ["1 N on 3 cations at 1.90 Å, -1.26 e", "1 O on 2 cations at 1.82 Å, -1.04 e", "5 O on 3 cations at 1.98 Å, -1.25 e"], "bottom": ["1 N on 3 cations at 1.90 Å, -1.26 e", "1 O on 2 cations at 1.82 Å, -1.04 e", "5 O on 3 cations at 1.98 Å, -1.25 e"], "inside": ["2 N on 3 cations at 1.91 Å, -1.34 e"]}, "cell_A": [[5.901, 0.0, 0.0], [0.0, 6.483, 0.0], [0.0, 0.0, 26.2]], "fractional_positions": {"O": "0.9993 0.9996 0.7337; 0.7410 0.3070 0.6961; 0.2573 0.6922 0.6961; 0.7410 0.6922 0.6961; 0.2573 0.3070 0.6960; 0.4992 0.9996 0.6424; 0.4992 0.4997 0.6124; 0.2525 0.1946 0.5624; 0.7460 0.8049 0.5624; 0.2526 0.8048 0.5624; 0.7458 0.1947 0.5624; 0.9993 0.4997 0.5139; 0.4992 0.4996 0.5138; 0.9992 0.9996 0.4862; 0.4992 0.9997 0.4862; 0.7525 0.6946 0.4377; 0.2457 0.6946 0.4377; 0.7524 0.3047 0.4377; 0.2460 0.3048 0.4376; 0.9992 0.9996 0.3876; 0.9991 0.4994 0.3576; 0.2409 0.1920 0.3040; 0.2409 0.8068 0.3040; 0.7572 0.8067 0.3040; 0.7572 0.1919 0.3039; 0.4990 0.4994 0.2663", "Ti": "0.7760 0.9995 0.6858; 0.2225 0.9996 0.6858; 0.9992 0.4996 0.6817; 0.4992 0.4996 0.6808; 0.4995 0.9995 0.5694; 0.2391 0.4999 0.5611; 0.7593 0.4999 0.5610; 0.9996 0.0002 0.5586; 0.4991 0.5007 0.4414; 0.2592 0.9999 0.4390; 0.7391 0.0002 0.4389; 0.9991 0.4993 0.4306; 0.9991 0.9993 0.3193; 0.4991 0.9994 0.3183; 0.2758 0.4993 0.3142; 0.7223 0.4994 0.3142", "N": "0.9992 0.9996 0.6384; 0.9992 0.4996 0.6130; 0.4992 0.9994 0.3871; 0.4991 0.4994 0.3616"}}, "run_times": ["a crystal's r²SCAN+rVV10 relaxation in VASP, with steps from PET-MAD, 2 runs (6 atoms): 218 to 370 s each on 8 vCPUs (AMD EPYC, Intel Xeon).", "a search of the faces with the learned potential PET-MAD, 5 runs (24 to 46 atoms): 127 to 420 s each on 16 vCPUs (AMD EPYC, Intel Xeon).", "a film's r²SCAN+rVV10 relaxation in VASP, with steps from PET-MAD (24 atoms): 396 s on 8 vCPUs (Intel Xeon).", "a film's r²SCAN+rVV10 relaxation in VASP, with steps from PET-MAD, 4 runs (46 atoms): 600 to 1,384 s each on 16 vCPUs (AMD EPYC).", "relaxations with the learned potential PET-MAD, 2 runs (46 atoms): 27 to 46 s each on 8 vCPUs (AMD EPYC, Intel Xeon).", "a film's single points in VASP, in r²SCAN+rVV10, r²SCAN, PBEsol and the LDA, with Bader's charges by critic2 (46 atoms): 727 s on 16 vCPUs (AMD EPYC).", "a film's one-shot HSE06 single point in VASP, after one in r²SCAN+rVV10, 2 runs (24 to 46 atoms): 349 to 677 s each on 16 vCPUs (AMD EPYC).", "a film's HSE06 single point in VASP, after one in r²SCAN+rVV10 (46 atoms): 6,346 s on 32 vCPUs (Intel Xeon).", "a crystal's single points in VASP, in r²SCAN+rVV10, r²SCAN, PBEsol and the LDA, with Bader's charges by critic2, 3 runs (6 to 12 atoms): 115 to 170 s each on 8 vCPUs (AMD EPYC).", "a crystal's one-shot HSE06 single point in VASP, after one in r²SCAN+rVV10, 3 runs (6 to 12 atoms): 105 to 351 s each on 8 vCPUs (AMD EPYC).", "a crystal's HSE06 single point in VASP, after one in r²SCAN+rVV10, 2 runs (6 to 12 atoms): 1,236 to 2,568 s each on 16 vCPUs (AMD EPYC).", "a crystal's HSE06 single point in VASP, after one in r²SCAN+rVV10 (6 atoms): 2,179 s on 32 vCPUs (AMD EPYC).", "a film's single points in VASP, in r²SCAN+rVV10, r²SCAN, PBEsol and the LDA, with Bader's charges by critic2 (24 atoms): 628 s on 8 vCPUs (AMD EPYC).", "a film's HSE06 single point in VASP, after one in r²SCAN+rVV10 (24 atoms): 3,894 s on 16 vCPUs (AMD EPYC).", "a crystal's r²SCAN+rVV10 relaxation in VASP, with steps from PET-MAD, 2 runs (12 to 24 atoms): 394 to 976 s each on 16 vCPUs (AMD EPYC, Intel Xeon).", "a molecule's r²SCAN+rVV10 relaxation in VASP, and its single points in the other functionals, 2 runs (3 to 4 atoms): 344 to 457 s each on 16 vCPUs (AMD EPYC, Intel Xeon)."]}